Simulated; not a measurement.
{"material": "amorphous In₈₇Zn₇Sn₆ oxide", "family": "amorphous oxide semiconductors", "design": {"base": "In", "second": "Zn", "second_percent": 7, "third": "Sn", "third_percent": 6, "fourth": null, "fourth_percent": 0}, "nominal_atomic_percent": {"In": 34.87, "O": 59.92, "Sn": 2.4, "Zn": 2.81}, "method": "One cell of this glass, which learned potentials quenched from the melt and DFT then relaxed. One cell's values scatter about the glass's. Springs kept the hot anions from pairing. So fast a quench leaves more disorder than a real glass has, and the composition may really crystallise or unmix. VASP then calculated the cells in r²SCAN+rVV10 at one k-point, without spin. A cell counts as relaxed if no force is over 0.15 eV/Å. A learned potential proposes how the ions follow a strain or a field, and directions in which it slides are pinned. That can leave one cell's modulus a fifth too high. The moduli are Voigt's averages, an upper bound. Neighbours are counted within 1.32 times the cation's usual distance to its three nearest anions, and their means are over the cations. The mean bond length averages each kind of bond's median. The formation energy is from the elements' crystals and molecules, whose runs had their own cutoff and k-meshes, with no correction. The electrons' responses are plain r²SCAN's. ε∞ is from our DFT code, by perturbation theory on a 3×3×3 mesh, with the cells as VASP had relaxed them. The ions' part of κ is VASP's, with Born charges from a finite field at one k-point. The spectrum is VASP's, of independent electrons on a 3×3×3 mesh, with the empty bands raised by HSE06's shift. Tauc's line is fitted where α is 30,000 to 200,000 per cm, and no gap is given where it ends well below the cells' lowest transitions. The index is at 633 nm, from our DFT code's ε∞, with that spectrum's dispersion.", "check_against_measurements": {"summary": "Against measurements on dense films and bulk glasses of oxides and oxynitrides, this method's mean error, and its root-mean-square error in a change, were: density 1% low and 5% (45 cases); Young's modulus 18% low and 21% (29 cases); index 1% high and 3% (34 cases); dielectric constant κ 3% low and 37% (76 cases); Tauc gap 13% low and 23% (31 cases, and 1 with no value). Over amorphous materials of all sorts, they were 1% high and 2% for 50 bond lengths, and 1% high and 13% for 53 coordination numbers. No formation energy or thermal conductivity was compared. Those cases had ε∞ from VASP's finite field at one k-point, so the index and κ with our DFT code's ε∞ haven't been compared with measurements.", "properties": {"density": {"bar": "met", "least_change_taken_as_resolved": "12%"}, "Young's modulus": {"bar": "missed, with an error in a change of 21% (23% among films), against a bar of 11% and 64% for predicting no change", "least_change_taken_as_resolved": "26%"}, "refractive index": {"bar": "missed, with an error in a change of 4.1% among films, against a bar of 3.5% and 19% for predicting no change", "least_change_taken_as_resolved": "7%"}, "dielectric constant κ": {"bar": "missed, with an error in a change of 37% (45% among films), against a bar of 15% and 90% for predicting no change", "least_change_taken_as_resolved": "57%"}, "mean bond length": {"bar": "missed, with an error in a change of 2.7% among films, against a bar of 2% and 22% for predicting no change", "least_change_taken_as_resolved": "4%"}, "mean coordination number": {"bar": "missed, with an error in a change of 13% (15% among films), against a bar of 10% and 69% for predicting no change", "least_change_taken_as_resolved": "17%"}}}, "atoms_in_the_cell": {"In": 34, "O": 59, "Sn": 3, "Zn": 2}, "density_g_per_cm3": 6.767, "youngs_modulus_gpa": 118.557, "mean_coordination": 5.59, "mean_bond_length_angstrom": 2.146, "formation_energy_ev_per_atom": -1.77, "static_dielectric_constant": 14.488, "refractive_index": 2.201, "bulk_modulus_gpa": 115.216, "shear_modulus_gpa": 44.621, "electronic_dielectric_constant": 4.488, "hse06_gap_between_levels_at_gamma_ev": 1.993, "failures": [], "structure_from_the_learned_potential": {"cubic_cell_side_angstrom": 10.962, "positions_angstrom": {"In": [[6.252, 9.006, 1.16], [7.357, 6.076, 7.547], [8.814, 8.604, 8.919], [3.579, 8.512, 4.228], [6.793, 6.669, 4.277], [10.039, 2.244, 3.436], [3.95, 7.909, 9.981], [7.232, 3.259, 5.959], [8.147, 9.929, 3.562], [3.286, 9.684, 7.307], [8.296, 0.857, 0.863], [4.608, 3.628, 4.061], [2.391, 2.278, 1.835], [5.456, 0.58, 3.758], [7.307, 3.949, 2.169], [3.181, 1.271, 9.944], [0.403, 9.981, 10.578], [9.868, 5.126, 5.326], [2.432, 4.466, 9.636], [0.884, 7.698, 7.713], [9.406, 7.119, 2.323], [4.295, 6.543, 6.585], [0.212, 10.122, 2.869], [6.071, 3.37, 9.636], [1.858, 5.384, 3.374], [0.856, 1.499, 7.754], [10.087, 4.745, 8.616], [6.349, 9.384, 6.591], [0.962, 7.024, 0.417], [10.661, 3.457, 0.402], [7.216, 6.251, 10.683], [4.413, 5.696, 1.513], [10.387, 10.414, 6.012], [2.371, 0.685, 4.958]], "O": [[1.278, 0.201, 1.281], [8.735, 4.518, 6.95], [0.255, 5.862, 6.969], [0.276, 0.886, 4.508], [7.656, 8.381, 10.629], [7.451, 8.113, 2.748], [2.481, 2.342, 6.461], [3.524, 1.676, 3.584], [0.33, 6.109, 2.195], [6.095, 5.409, 9.028], [9.811, 1.136, 7.209], [4.157, 10.428, 5.469], [3.217, 6.916, 2.897], [6.934, 1.403, 10.266], [1.448, 0.355, 9.341], [2.21, 9.935, 3.434], [0.714, 4.272, 4.813], [8.409, 5.597, 1.305], [1.49, 10.702, 6.616], [8.763, 6.315, 9.129], [9.431, 0.038, 10.201], [9.503, 2.916, 9.609], [2.961, 6.102, 10.835], [9.938, 9.24, 4.382], [0.558, 3.131, 2.294], [5.393, 7.879, 5.187], [2.955, 5.453, 7.83], [7.813, 7.985, 7.009], [0.376, 5.169, 10.315], [5.837, 5.241, 3.129], [4.77, 9.762, 10.734], [7.067, 2.484, 7.91], [8.927, 2.763, 1.508], [3.315, 5.009, 5.159], [8.667, 3.484, 4.394], [4.065, 2.999, 9.07], [6.903, 10.82, 2.028], [3.84, 1.025, 0.916], [1.835, 2.834, 10.802], [6.198, 5.331, 5.95], [6.197, 2.48, 3.184], [4.95, 8.241, 7.904], [8.854, 6.462, 4.25], [7.394, 10.446, 8.267], [5.331, 2.47, 5.689], [2.621, 7.89, 6.07], [4.698, 9.639, 2.685], [5.395, 7.185, 0.479], [2.396, 8.547, 8.775], [10.905, 8.064, 9.808], [5.985, 4.328, 0.531], [3.279, 4.137, 2.39], [9.449, 0.37, 2.579], [4.308, 0.368, 8.323], [0.908, 3.562, 8.111], [10.526, 8.698, 1.461], [2.289, 8.743, 0.446], [10.318, 9.079, 7.533], [6.965, 10.704, 5.049]], "Sn": [[1.882, 4.365, 6.487], [3.154, 10.169, 1.499], [8.478, 1.26, 8.755]], "Zn": [[5.874, 10.762, 9.482], [4.369, 2.034, 7.25]]}}, "structure_relaxed_by_dft": {"cubic_cell_side_angstrom": 10.939, "positions_angstrom": {"In": [[6.238, 8.993, 1.167], [7.326, 6.065, 7.523], [8.789, 8.595, 8.891], [3.563, 8.484, 4.216], [6.774, 6.667, 4.277], [10.033, 2.256, 3.433], [3.947, 7.882, 9.955], [7.218, 3.247, 5.949], [8.144, 9.912, 3.557], [3.269, 9.663, 7.306], [8.276, 0.86, 0.869], [4.607, 3.625, 4.054], [2.391, 2.268, 1.832], [5.458, 0.594, 3.762], [7.309, 3.956, 2.173], [3.192, 1.26, 9.928], [0.406, 9.951, 10.546], [9.85, 5.121, 5.312], [2.432, 4.446, 9.616], [0.881, 7.681, 7.695], [9.388, 7.117, 2.322], [4.279, 6.517, 6.576], [0.224, 10.107, 2.853], [6.06, 3.371, 9.617], [1.843, 5.344, 3.361], [0.849, 1.491, 7.746], [10.057, 4.746, 8.594], [6.311, 9.384, 6.572], [0.96, 7.005, 0.411], [10.642, 3.45, 0.398], [7.193, 6.246, 10.659], [4.404, 5.684, 1.51], [10.359, 10.39, 5.987], [2.373, 0.685, 4.959]], "O": [[1.291, 0.216, 1.273], [8.708, 4.512, 6.931], [0.249, 5.848, 6.937], [0.279, 0.89, 4.506], [7.627, 8.384, 10.601], [7.433, 8.1, 2.748], [2.49, 2.331, 6.454], [3.519, 1.674, 3.582], [0.325, 6.108, 2.201], [6.053, 5.41, 9.001], [9.781, 1.132, 7.189], [4.176, 10.403, 5.478], [3.194, 6.892, 2.887], [6.914, 1.397, 10.25], [1.458, 0.347, 9.322], [2.212, 9.923, 3.438], [0.702, 4.224, 4.806], [8.404, 5.594, 1.294], [1.482, 10.67, 6.607], [8.729, 6.31, 9.108], [9.421, 0.039, 10.179], [9.473, 2.914, 9.588], [2.958, 6.084, 10.809], [9.939, 9.196, 4.355], [0.572, 3.15, 2.295], [5.366, 7.859, 5.187], [2.931, 5.447, 7.818], [7.771, 7.97, 6.968], [0.374, 5.159, 10.29], [5.824, 5.239, 3.122], [4.742, 9.747, 10.719], [7.042, 2.482, 7.896], [8.921, 2.764, 1.5], [3.299, 4.994, 5.146], [8.642, 3.48, 4.378], [4.06, 2.993, 9.046], [6.887, 10.803, 2.038], [3.859, 1.033, 0.926], [1.826, 2.813, 10.775], [6.161, 5.297, 5.933], [6.186, 2.478, 3.15], [4.934, 8.216, 7.902], [8.829, 6.444, 4.237], [7.382, 10.422, 8.242], [5.336, 2.427, 5.654], [2.602, 7.87, 6.061], [4.696, 9.611, 2.691], [5.383, 7.177, 0.485], [2.377, 8.536, 8.777], [10.873, 8.032, 9.773], [5.985, 4.329, 0.528], [3.277, 4.123, 2.377], [9.44, 0.379, 2.577], [4.31, 0.357, 8.308], [0.89, 3.549, 8.091], [10.497, 8.693, 1.44], [2.289, 8.715, 0.46], [10.28, 9.047, 7.494], [6.976, 10.694, 5.049]], "Sn": [[1.876, 4.341, 6.473], [3.164, 10.149, 1.495], [8.457, 1.257, 8.739]], "Zn": [[5.871, 10.729, 9.474], [4.387, 2.022, 7.233]]}}, "run_times": ["r²SCAN response to a field in our DFT code, 4 runs (97 to 98 atoms): 30 to 32 s each on one H100."]}